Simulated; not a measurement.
{"formula": "K6CoS4", "space_group": "P6_3mc", "property": "band gap", "method": {"name": "HSE06, without phonons or spin–orbit coupling", "program": "dft", "known_error": "In our tests on 44 magnetic insulators of 3d metals, HSE06 missed the measured gap, mostly an edge of absorption, by 0.7 eV on average, and was usually too wide."}, "notes": ["HSE06 can open a false gap in a magnetic chalcogenide, pnictide or intermetallic compound of V, Cr, Fe, Co or Ni that is really a metal, or make a real gap far too wide: in one of our tests three times the measured one.", "Excitations within a partly filled d shell can absorb light far below this gap.", "The remaining notes are on the crystal's structure and ground state.", "r²SCAN+rVV10 can choose the wrong magnetic order, or give one to a crystal that really has none."], "values": {"band_gap_eV": 2.9, "gap_type": "indirect", "valence_top_at": "K", "conduction_bottom_at": "Γ", "least_direct_gap_eV": 2.94, "least_direct_gap_at": "Γ"}, "structure": {"cell": {"a": 9.71, "c": 7.552}, "sites": [["K", "6c", 0.1467, 0.8533, 0], ["K", "6c", 0.472, 0.528, 0.3195], ["Co", "2b", "1/3", "2/3", 0.7046], ["S", "2b", "1/3", "2/3", 0.0177], ["S", "6c", 0.1992, 0.8008, 0.6071]], "relaxed_in": "r²SCAN+rVV10", "starting_structure": "a calculated one from the Materials Project"}, "ground_state": {"method": "r²SCAN+rVV10", "program": "dft", "energy_above_hull_meV_per_atom": 0, "band_gap_eV": 1.56, "magnetic_order": "antiferromagnetic"}, "run_times": {"this_property": ["HSE06 single point with band energies (22 atoms, 3×3×3 k-mesh, bands at 4 k-points, spin-polarised): 3.2 min on 16 vCPUs (AMD EPYC)."]}}